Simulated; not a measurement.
{"formula": "La2O3", "space_group": "R-3c", "property": "dielectric response", "method": {"name": "r²SCAN perturbation theory, at 0 K", "program": "dft", "known_error": "In our tests against measurements, in r²SCAN, electronic permittivities of main-group and closed-shell compounds were typically 4% too high (65 crystals), and static ones from 20 to 40 were 16% off (20, mostly measured at room temperature)."}, "notes": ["The indices and the reflectance, at normal incidence, hold well below the gap and above the vibrations, and the polarisability is by Clausius and Mossotti's relation. A single permittivity is a mean over directions, and the single index and the reflectance follow from the mean electronic permittivity. The principal indices are listed lowest first, and the birefringence is their spread.", "Tensors have x along a and y in the plane of a and b, and a Born tensor is that of the atom at its site's listed position, with a row for each direction of the field.", "The listed frequencies are harmonic, at Γ and transverse, with each degenerate set given once. Stability away from Γ wasn't calculated.", "The remaining notes are on the crystal's structure and ground state.", "The gap in r²SCAN is typically 20 to 30% too narrow, by our tests."], "values": {"static_permittivity": 21.6, "electronic_permittivity": 4.2, "ionic_permittivity": 17.4, "refractive_index": 2.05, "principal_refractive_indices": [2.021, 2.062, 2.062], "birefringence": 0.042, "reflectance_below_the_gap": 0.118, "electronic_polarisability_Å3_per_formula_unit": 10.9, "static_permittivity_tensor": [[21.8, 0, 0], [0, 21.8, 0], [0, 0, 21.0]], "electronic_permittivity_tensor": [[4.25, 0, 0], [0, 4.25, 0], [0, 0, 4.08]], "born_charges_e": [{"site": "La", "mean": 4.08, "tensor": [[4.24, 0.04, 0], [-0.04, 4.24, 0], [0, 0, 3.76]]}, {"site": "O", "mean": -2.72, "tensor": [[-3.03, 0, 0], [0, -2.63, 0.6], [0, 0.7, -2.51]]}], "infrared_active_frequencies_cm-1": [136, 214, 225, 289, 345, 349], "permittivity_that_each_adds": [0.01, 5.42, 9.46, 2.18, 0.07, 0.23], "other_optical_frequencies_cm-1": [111, 147, 149, 177, 187, 223, 262, 302, 329, 350, 499, 514], "highest_polar_longitudinal_frequency_cm-1": 546}, "measured": ["Measured on La2O3 (P-3m1): electronic permittivity 4 (refractive index squared).", "Measured on La2O3 (P-3m1): electronic permittivity 4 (from refractive index squared).", "Measured on La2O3 (P-3m1): highest zone-centre phonon 408 cm⁻¹ (single crystal, Raman spectroscopy).", "Measured on La2O3 (P-3m1): refractive index 2.03 (at 589 nm).", "Measured on La2O3 (phase not stated): refractive index 1.88 (at 525 nm, approximate, for 500-550 nm).", "Measured on La2O3 (hexagonal, P-3m1): static permittivity 30.", "Measured on La2O3 (P-3m1): static permittivity 30 (approximate).", "Measured on La2O3 (P-3m1): static permittivity 30 (approximate value)."], "structure": {"cell": {"a": 6.251, "c": 15.628}, "sites": [["La", "12c", 0, 0, 0.1374], ["O", "18e", 0.2856, 0, 0.25]], "relaxed_in": "r²SCAN", "starting_structure": "a calculated one from the Alexandria database"}, "ground_state": {"method": "r²SCAN", "program": "dft", "energy_above_hull_meV_per_atom": 51, "magnetic_order": "none"}, "notes_on_the_results": {"notes": ["Of the 17.4 that the ions add to the mean permittivity, 9.46 comes from the vibration at 225 cm⁻¹ (kinetic energy 88% O and 12% La), 5.42 from that at 214 cm⁻¹ (85% O and 15% La) and 2.18 from that at 289 cm⁻¹ (96% O). The polar vibrations' mean frequency, weighted by what each adds and taken over inverse squares, is 228 cm⁻¹.", "The lowest optical vibration's kinetic energy is 100% La, and the highest one's 100% O.", "The structure's symmetry forbids piezoelectricity.", "The remaining notes are on the crystal's structure and ground state.", "The crystal lies 51 meV per atom above another structure of this formula, one from the Materials Project in space group P-3m1."]}, "run_times": {"this_property": ["r²SCAN DFPT Γ-point phonons, permittivity and Born charges with their ground state (10 atoms, 4×4×4 k-mesh, further k-points of its own for the field's response): 16 s on 16 vCPUs (AMD EPYC)."]}}